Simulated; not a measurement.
{"formula": "TaIrGa", "space_group": "P-62m", "property": "electron–phonon coupling and superconductivity", "method": {"name": "Harmonic phonons and their coupling to the electrons by linear response in PBEsol, with spin–orbit coupling, and then the isotropic Eliashberg equations, with an assumed μ* of 0.13, the conventional value (arXiv:cond-mat/9604124), which we take at the phonons' root mean square energy", "program": "dft", "known_error": "In our tests on 11 heavy superconductors it gave 0.4 to 3.4 times the measured transition temperatures, and typically 0.8 times."}, "notes": ["The mesh of phonons stands for a supercell 12 Å wide. The electrons' smearing of 0.4 eV, with which the phonons were calculated, can hide a weak charge-density wave. For the sums over the Fermi surface, the phonons and their coupling were interpolated onto a much denser mesh.", "Our own script gets the gap at 0 K, which is Δ and not 2Δ, from the isotropic transition by Mitrović's fit, the coherence length from that gap, and the penetration depth from λ and the plasma energy, as means over directions for a crystal without defects.", "It's in PBEsol since we don't run r²SCAN's linear response with spin–orbit coupling."], "caution": "Some of these results are doubtful; see the notes after them.", "structure": {"cell": {"a": 7.414, "c": 2.913}, "sites": [["Ta", "3f", 0.3671, 0, 0], ["Ir", "1a", 0, 0, 0], ["Ir", "2d", "1/3", "2/3", 0.5], ["Ga", "3g", 0.7062, 0, 0.5]], "relaxed_in": "r²SCAN", "starting_structure": "a calculated one from the Open Quantum Materials Database"}, "values": {"electron_phonon_coupling_lambda": 0.46, "lambda_by_the_element_that_moves": {"Ta": 0.18, "Ir": 0.19, "Ga": 0.09}, "three_lowest_branches_share_of_lambda_percent": 22, "most_strongly_coupled_share_of_the_zone_that_gives_half_of_lambda_percent": 32, "superconducting_temperature_K": 0.73, "superconducting_temperature_at_other_mu_star_K": {"0.10": 1.4, "0.16": 0.32}, "superconducting_temperature_anisotropic_K": 1.0, "superconducting_temperature_by_mcmillans_formula_K": 0.81, "superconducting_temperature_by_allen_and_dynes_formula_K": 0.82, "superconducting_gap_meV": 0.11, "gap_spread_percent": 85, "london_penetration_depth_nm": 75, "coherence_length_nm": 510, "sommerfeld_coefficient_with_phonon_enhancement_mJ_per_K2_per_mol_of_formula_units": 3.9, "states_of_both_spins_at_fermi_level_per_eV_per_atom": 0.38, "plasma_energy_eV": 3.2, "root_mean_square_fermi_speed_1e6_m_per_s": 0.4, "coupling_weighted_logarithmic_mean_phonon_energy_meV": 15, "coupling_weighted_root_mean_square_phonon_energy_meV": 17, "lambda_times_mean_square_phonon_energy_meV2": 130, "phonon_energy_below_which_half_of_lambda_lies_meV": 15, "highest_phonon_energy_meV": 30}, "ground_state": {"method": "r²SCAN", "program": "dft", "energy_above_hull_meV_per_atom": 0, "magnetic_order": "none"}, "notes_on_the_results": {"notes": ["The values aren't for the structure given, but for the one to which it relaxes again in PBEsol without spin–orbit coupling, where its volume is 1.2% smaller.", "The anisotropic transition temperature is from equations that let the gap vary over the Fermi surface, and follow the density of states away from the Fermi level. At a quarter of that temperature, the middle 90% of the states at the Fermi level have gaps of 0.08 to 0.20 meV, a spread of 85% of their mean.", "With an eighth of the points on the mesh for the Fermi surface, λ comes out within 1%, and the transition within 0.1 K. The full mesh's density of states is within 3% of the converged one. The phonons' own mesh wasn't refined."]}, "run_times": {"this_property": ["PBEsol single point, 2 runs (9 atoms): 8 s (72 k-points) and 18 s (833 k-points) on 4 vCPUs (Intel Xeon).", "PBEsol relaxation (9 atoms, 325 k-points, 6 steps): 16 s on 4 vCPUs (Intel Xeon).", "PBEsol+SOC DFPT electron–phonon coupling with its ground state, Boltzmann resistivity and Eliashberg equations (9 atoms, 432 k-points, 16-point q-mesh, 5,488-point fine k- and q-mesh): 48 min on 60 vCPUs (Intel Xeon).", "Together these used 48 vCPU-hours."]}}